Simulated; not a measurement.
{"formula": "Bi12SiO20", "space_group": "I23", "property": "the elastic constants, and the bulk, shear and Young's moduli", "method": {"name": "small strains, starting from the crystal as relaxed in optB86b-vdW", "program": "VASP 6.6.1", "run_in": "optB86b-vdW", "as_run": ["VASP strained the relaxed crystal, in optB86b-vdW."], "in_general": "The cell is strained slightly along each independent direction, its atoms are relaxed, and the elastic constants are read from the stresses, in the ground state's own method and magnetic order. The moduli are Hill's means for a dense polycrystal at 0 K. They say how a perfect crystal gives at first, and nothing of when it yields or breaks. Our DFT code, VASP or ABINIT gives the forces and stresses, and our own scripts fit the constants to them. Outside our DFT code they also relax the atoms, and they correct VASP's stress for its cutoff."}, "notes": ["VASP strained the relaxed crystal, in optB86b-vdW."], "values": {"bulk_modulus_in_GPa": 64, "shear_modulus_in_GPa": 34, "Young's_modulus_in_GPa": 87}, "structure": {"cell": {"a": 10.122}, "sites": [["Bi", "24f", 0.0141, 0.1755, 0.3182], ["Si", "2a", 0, 0, 0], ["O", "8c", 0.1983, 0.1983, 0.1983], ["O", "8c", 0.4051, 0.4051, 0.4051], ["O", "24f", 0.0128, 0.3677, 0.7569]], "relaxed_in": "optB86b-vdW", "starting_structure": "a measured one from the Crystallography Open Database"}, "notes_on_the_results": {"notes": ["Elastic constants in GPa (atoms relaxed under strains of about 1%): C₁₁ = 129, C₁₂ = 30.8, C₄₄ = 26.8.", "A polycrystal, by Hill's mean: bulk modulus 63.6 GPa, shear modulus 34.3 GPa, Young's modulus 87.2 GPa, Poisson's ratio 0.27."]}, "run_times": {"this_calculation": ["The learned potential PET-OMat, finite-difference Hessian to precondition DFT's relaxation, 3 runs (33 atoms): 11 to 15 s each on 4 vCPUs (AMD EPYC), summing to 41 s.", "VASP, optB86b-vdW relaxation in a fixed cell for the elastic constants, 3 runs (33 atoms, 32 k-points): from 5.4 min (2 steps) to 15 min (3 steps) on 32 vCPUs (AMD EPYC), summing to 34 min.", "Together these used 18 vCPU-hours."]}}